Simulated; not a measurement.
{"material": "amorphous SiO₂/largely crystalline HfO₂ with an oxide layer of 50% Be and 50% P, at 3.6×10¹⁴ cations/cm²", "family": "thinner and thicker dipole layers between amorphous silica and largely crystalline hafnia", "design": {"dopant": "P", "codopant": "Be", "share": 50, "cations": 4}, "added_cations_1e14_per_cm2": {"Be": 1.81, "P": 1.81}, "method": "Learned potentials made this structure. NEP89 quenched the two films, and PET-MAD relaxed them, and then, with every mass set to 25 u, melted the middle of the stack at 5000 K, held it at 3200 K for 4.5 ps, cooled it to 1400 K in 9 ps and then to 100 K, and relaxed it. r²SCAN at 500 eV (PAW, Γ point, dipole correction) then relaxed it for up to 12 steps, towards 0.12 eV/Å. Atoms tagged 0 stayed where the potentials put them, and those tagged 2 moved as one body. The undoped stacks' and crystalline oxides' values were calculated beforehand in the DFT code, with the same PAW files. A threshold shift is the vacuum step of a blank, which is the same stack with a layer of HfO₂, less this stack's. In trials with P alone, at eight cations a cell, no chain of bonds joined the silica to the hafnia in 3 of 16 cells. The shift of such a cell is that of two separate faces with the oxide between them, and not of a bonded gate stack. The blank's layer has as many cations as this one. What HSE06 adds to the blank is taken from a blank with eight. No cell was tested for whether bonds still join the silica to the hafnia.", "check_against_measurements": "At this dose the method failed its check. With La, Al and Y, mean shifts from the blank were 0.165 V off, where predicting no shift gives 0.166, though the three came out in the measured order. From the stack with no layer, which wasn't the check's zero, they were 0.05 V off. The measured values were interpolated or scaled from other doses, and the other elements and quantities are unchecked at this one. No measured shift was compared for Be. No measured shift was compared for P.", "limits": "There is no silicon channel, gate metal or fixed charge, and the layer was put at the interface by hand. The potentials have no explicit long-range electrostatics. PET-MAD's energies favour large dipoles more than r²SCAN's do, so it probably exaggerates differences between layers. The slab's free faces can set its gap. The melt's height is fixed by an assumed volume for each oxide, which the added thickness mostly repeats.", "note": "This is one small glass. Its step scatters from glass to glass by 0.6 to 1.2 V, depending on the layer, so only the mean of many is a prediction. A state's shares are as the DFT code divides it among the atoms, and another division would give other shares.", "zero_of_the_shifts": "The blank only adds HfO₂ to HfO₂, which should shift nothing, yet its vacuum step lies 0.21 ± 0.05 V from that of the stack with no layer, for an unknown cause. So the zero of these shifts is unsure by about that much, and those from the blank were mostly more negative than the measured ones. This layer's mean shift is negative from the blank and positive from the stack with no layer, so the calculation doesn't show which way it moves a threshold.", "threshold_shift_of_all_cells_V": {"mean": -0.17, "standard_error": 0.089, "cells": 127, "mean_from_the_stack_with_no_layer": 0.041}, "r2SCAN": {"vacuum_step_hafnia_less_silica_eV": -1.97, "slab_gap_eV": 3.469, "highest_filled_state_shares": {"O": 0.96, "Si": 0.04, "Hf": 0.0, "P": 0.0, "Be": 0.0}, "lowest_empty_state_shares": {"O": 0.46, "Si": 0.0, "Hf": 0.53, "P": 0.0, "Be": 0.0}, "threshold_shift_V": 0.582, "largest_force_left_eV_per_angstrom": 0.067, "dopants": {"Be": {"effective_coordination_number": 3.48, "oxygen_bond_angstrom": 1.616, "share_of_its_oxygens_on_Si": 0.57, "share_of_its_oxygens_on_Hf": 0.86}, "P": {"effective_coordination_number": 3.98, "oxygen_bond_angstrom": 1.533, "share_of_its_oxygens_on_Si": 0.0, "share_of_its_oxygens_on_Hf": 1.0}}, "Si_O_Si_bridges": 45, "oxygens_on_one_Si": 7, "O_O_bonds": 0}, "structure_from_the_learned_potentials": {"cell_angstrom": [10.5, 10.5, 28.0], "elements": "O O Si O Si O O O O O Si Si O O O O O O O Si O O Si O O O O O Si O O O O Si O Si O Si O O Si O O O Si O O O Si O Si Si Si Si Si O O O O O O O O O Si Si Si Si O Si O Si O O O Hf O O O O O O O Hf Hf O O O O O Hf Hf O O O O O O Hf Hf O O Hf O Hf O O Hf Hf O Hf Hf O O Hf O Hf O O Hf O O O O O O Hf O Hf O O Hf O O O Hf O Hf Hf O O Hf Hf O O O O O P O Be O Be P O", "tags": "11101100100001111100010011001010101110101001101101000000001100000111111121221212111222211121221111211111122112211222122221212222112211121122211211111111111", "positions_angstrom": [[2.669, 0.859, 12.96], [10.084, 4.66, 9.533], [2.379, 0.349, 9.59], [2.556, 7.418, 8.877], [1.617, 1.699, 12.059], [9.444, 2.78, 13.758], [2.048, 0.667, 8.05], [3.734, 3.728, 6.116], [1.527, 9.549, 10.028], [0.396, 8.59, 7.832], [4.088, 7.032, 8.526], [5.14, 9.681, 6.997], [4.251, 5.845, 7.439], [3.479, 9.266, 14.483], [6.163, 9.136, 10.337], [10.147, 5.19, 14.684], [0.217, 7.308, 10.049], [0.353, 5.514, 11.906], [7.866, 5.01, 7.727], [4.957, 4.532, 6.801], [5.914, 10.472, 8.199], [8.235, 0.014, 9.462], [1.022, 4.642, 8.69], [4.654, 8.32, 7.736], [6.228, 1.274, 10.557], [6.017, 2.817, 16.881], [7.579, 8.41, 8.028], [7.849, 2.363, 8.466], [9.213, 1.603, 12.641], [9.134, 9.117, 5.955], [8.265, 0.559, 13.433], [1.551, 3.405, 7.778], [7.096, 4.22, 10.152], [1.189, 8.236, 9.18], [4.874, 0.952, 14.469], [10.027, 5.947, 10.548], [3.908, 7.388, 12.238], [7.139, 3.821, 8.546], [3.732, 4.867, 11.6], [9.204, 5.132, 5.584], [2.068, 4.754, 11.734], [6.347, 9.361, 5.922], [3.873, 10.435, 6.324], [1.979, 4.868, 9.988], [3.946, 0.069, 13.52], [7.524, 7.031, 5.841], [6.105, 5.92, 11.97], [1.896, 1.582, 10.473], [2.306, 0.413, 6.466], [3.93, 0.08, 9.907], [7.704, 5.474, 6.178], [7.001, 9.549, 9.022], [0.225, 5.644, 5.972], [2.143, 3.384, 6.236], [7.676, 8.526, 6.402], [5.615, 3.677, 8.017], [6.231, 4.824, 5.772], [2.024, 1.841, 5.733], [4.854, 6.612, 9.854], [8.637, 2.036, 11.175], [0.423, 7.21, 5.516], [0.58, 5.734, 7.565], [1.295, 9.807, 5.8], [1.266, 4.502, 5.407], [0.193, 8.676, 6.24], [4.621, 6.191, 11.405], [7.432, 5.238, 11.39], [7.745, 1.498, 9.924], [8.49, 6.331, 10.83], [8.876, 4.254, 14.095], [1.68, 3.274, 12.293], [5.282, 10.45, 10.782], [9.17, 6.957, 20.758], [8.552, 8.746, 15.405], [7.421, 9.71, 22.532], [5.673, 8.421, 22.152], [4.864, 0.949, 18.488], [2.175, 4.437, 20.568], [5.321, 4.91, 17.934], [3.925, 2.027, 22.591], [0.768, 9.201, 17.655], [0.125, 10.298, 15.341], [6.574, 0.207, 16.407], [9.177, 3.178, 22.156], [0.422, 0.593, 21.058], [5.679, 4.429, 20.572], [0.426, 2.027, 22.585], [7.73, 5.958, 18.766], [2.929, 0.281, 16.563], [7.589, 0.656, 18.982], [9.171, 8.422, 22.151], [0.292, 5.22, 16.954], [3.918, 9.711, 22.526], [7.422, 7.27, 22.579], [7.32, 3.245, 18.91], [2.116, 5.525, 13.312], [6.828, 6.618, 16.658], [4.707, 8.78, 17.054], [7.422, 5.838, 21.052], [1.684, 7.621, 18.577], [7.626, 8.438, 18.236], [0.827, 7.557, 14.043], [5.35, 3.03, 18.882], [0.319, 1.161, 18.928], [4.668, 1.5, 16.304], [3.92, 7.272, 22.578], [3.922, 4.467, 22.524], [0.896, 0.631, 17.032], [10.467, 8.338, 15.697], [0.418, 9.712, 22.523], [3.921, 5.84, 21.052], [7.265, 4.416, 17.131], [9.277, 1.263, 16.832], [7.427, 2.025, 22.593], [3.923, 0.593, 21.064], [0.424, 4.468, 22.52], [4.715, 6.663, 17.093], [5.676, 9.68, 20.574], [2.173, 6.96, 20.754], [5.677, 3.175, 22.159], [2.175, 1.707, 20.77], [8.188, 4.658, 12.697], [5.672, 6.954, 20.762], [3.446, 3.004, 15.58], [2.17, 9.683, 20.568], [9.175, 4.432, 20.569], [2.176, 3.179, 22.154], [5.676, 1.704, 20.777], [2.918, 7.254, 13.905], [0.56, 6.012, 18.868], [9.173, 1.708, 20.772], [7.424, 0.59, 21.065], [4.019, 6.533, 15.331], [3.411, 2.881, 18.018], [0.195, 1.022, 12.395], [2.172, 8.424, 22.148], [3.519, 6.938, 18.658], [6.178, 9.943, 18.192], [0.422, 5.842, 21.046], [7.427, 4.466, 22.527], [9.167, 9.683, 20.572], [9.037, 2.133, 18.605], [8.37, 0.157, 15.352], [0.423, 7.272, 22.574], [1.322, 7.034, 16.633], [9.316, 3.971, 17.526], [4.878, 10.13, 12.299], [9.287, 6.865, 17.027], [7.909, 7.06, 17.711], [2.342, 4.882, 16.905], [3.672, 9.482, 16.077], [1.21, 2.772, 16.752], [0.577, 5.958, 13.515], [2.626, 3.396, 16.798], [7.763, 4.246, 15.25]]}, "structure_after_r2SCAN": {"cell_angstrom": [10.5, 10.5, 28.0], "elements": "O O Si O Si O O O O O Si Si O O O O O O O Si O O Si O O O O O Si O O O O Si O Si O Si O O Si O O O Si O O O Si O Si Si Si Si Si O O O O O O O O O Si Si Si Si O Si O Si O O O Hf O O O O O O O Hf Hf O O O O O Hf Hf O O O O O O Hf Hf O O Hf O Hf O O Hf Hf O Hf Hf O O Hf O Hf O O Hf O O O O O O Hf O Hf O O Hf O O O Hf O Hf Hf O O Hf Hf O O O O O P O Be O Be P O", "tags": "11101100100001111100010011001010101110101001101101000000001100000111111121221212111222211121221111211111122112211222122221212222112211121122211211111111111", "positions_angstrom": [[2.648, 0.914, 12.876], [10.081, 4.652, 9.526], [2.367, 0.36, 9.586], [2.556, 7.418, 8.877], [1.584, 1.752, 11.999], [9.407, 2.817, 13.726], [2.048, 0.667, 8.05], [3.734, 3.728, 6.116], [1.538, 9.548, 10.038], [0.396, 8.59, 7.832], [4.088, 7.032, 8.526], [5.14, 9.681, 6.997], [4.251, 5.845, 7.439], [3.403, 9.36, 14.409], [6.15, 9.141, 10.327], [10.131, 5.273, 14.595], [0.212, 7.315, 10.041], [0.312, 5.547, 11.871], [7.866, 5.01, 7.727], [4.957, 4.532, 6.801], [5.914, 10.472, 8.199], [8.235, 0.01, 9.473], [1.022, 4.642, 8.69], [4.654, 8.32, 7.736], [6.241, 1.28, 10.552], [5.973, 3.033, 16.715], [7.579, 8.41, 8.028], [7.849, 2.363, 8.466], [9.193, 1.671, 12.562], [9.134, 9.117, 5.955], [8.19, 0.638, 13.289], [1.551, 3.405, 7.778], [7.059, 4.241, 10.136], [1.189, 8.236, 9.18], [4.836, 1.03, 14.383], [9.993, 5.963, 10.507], [3.875, 7.429, 12.173], [7.139, 3.821, 8.546], [3.719, 4.892, 11.609], [9.204, 5.132, 5.584], [2.05, 4.791, 11.711], [6.347, 9.361, 5.922], [3.873, 10.435, 6.324], [1.98, 4.894, 9.981], [3.916, 0.134, 13.443], [7.524, 7.031, 5.841], [6.097, 5.95, 11.968], [1.859, 1.62, 10.421], [2.306, 0.413, 6.466], [3.921, 0.121, 9.899], [7.704, 5.474, 6.178], [7.001, 9.549, 9.022], [0.225, 5.644, 5.972], [2.143, 3.384, 6.236], [7.676, 8.526, 6.402], [5.615, 3.677, 8.017], [6.231, 4.824, 5.772], [2.024, 1.841, 5.733], [4.867, 6.606, 9.844], [8.656, 2.117, 11.098], [0.423, 7.21, 5.516], [0.58, 5.734, 7.565], [1.295, 9.807, 5.8], [1.266, 4.502, 5.407], [0.193, 8.676, 6.24], [4.613, 6.207, 11.392], [7.408, 5.29, 11.327], [7.748, 1.501, 9.903], [8.452, 6.378, 10.733], [8.876, 4.323, 13.997], [1.642, 3.318, 12.271], [5.278, 10.466, 10.754], [9.153, 7.187, 20.574], [8.504, 8.921, 15.307], [7.403, 9.94, 22.348], [5.656, 8.651, 21.968], [4.834, 1.15, 18.345], [2.158, 4.667, 20.384], [5.307, 5.117, 17.779], [3.907, 2.257, 22.407], [0.731, 9.387, 17.475], [0.08, 10.468, 15.167], [6.542, 0.41, 16.284], [9.16, 3.408, 21.972], [0.405, 0.823, 20.874], [5.661, 4.659, 20.388], [0.409, 2.257, 22.401], [7.7, 6.166, 18.602], [2.886, 0.464, 16.428], [7.566, 0.854, 18.813], [9.154, 8.652, 21.966], [0.283, 5.366, 16.78], [3.9, 9.941, 22.342], [7.404, 7.499, 22.395], [7.283, 3.427, 18.734], [2.082, 5.603, 13.271], [6.831, 6.805, 16.475], [4.666, 8.983, 16.926], [7.405, 6.068, 20.868], [1.675, 7.799, 18.372], [7.588, 8.626, 18.068], [0.748, 7.66, 13.892], [5.315, 3.251, 18.714], [0.31, 1.374, 18.744], [4.627, 1.692, 16.175], [3.902, 7.501, 22.394], [3.905, 4.696, 22.34], [0.854, 0.81, 16.848], [10.424, 8.517, 15.528], [0.401, 9.942, 22.339], [3.904, 6.07, 20.868], [7.244, 4.602, 16.97], [9.246, 1.445, 16.675], [7.409, 2.255, 22.409], [3.906, 0.823, 20.88], [0.407, 4.698, 22.336], [4.725, 6.864, 16.935], [5.659, 9.91, 20.39], [2.156, 7.19, 20.57], [5.66, 3.405, 21.975], [2.158, 1.937, 20.586], [8.229, 4.698, 12.582], [5.655, 7.184, 20.578], [3.405, 3.168, 15.352], [2.153, 9.913, 20.384], [9.157, 4.662, 20.385], [2.158, 3.409, 21.97], [5.658, 1.934, 20.593], [2.856, 7.356, 13.812], [0.553, 6.202, 18.688], [9.156, 1.938, 20.588], [7.407, 0.82, 20.881], [4.027, 6.664, 15.194], [3.393, 3.046, 17.775], [0.169, 1.075, 12.351], [2.154, 8.653, 21.964], [3.508, 7.103, 18.495], [6.147, 10.138, 18.054], [0.404, 6.072, 20.862], [7.41, 4.696, 22.343], [9.149, 9.913, 20.388], [9.015, 2.324, 18.433], [8.318, 0.325, 15.215], [0.406, 7.502, 22.39], [1.315, 7.212, 16.449], [9.29, 4.157, 17.368], [4.868, 10.14, 12.268], [9.281, 7.048, 16.879], [7.895, 7.255, 17.537], [2.34, 5.067, 16.708], [3.617, 9.657, 15.963], [1.168, 2.985, 16.551], [0.542, 6.058, 13.42], [2.598, 3.582, 16.566], [7.722, 4.377, 15.102]]}, "run_times": ["melt and quench of 2 cells with the learned potential PET-MAD, 64 runs (155 atoms): 3,953 to 5,178 s each on 4 vCPUs (AMD EPYC).", "r²SCAN relaxation, 128 runs (155 atoms): 99 to 904 s each on 16 vCPUs (AMD EPYC, Intel Xeon).", "HSE06 single point, 3 runs (155 atoms): 358 to 512 s each on 16 vCPUs (AMD EPYC)."]}